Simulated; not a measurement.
{"formula": "Mg5TiIn2", "space_group": "Amm2", "property": "orbital make-up of the electronic states", "method": {"name": "r²SCAN, with Löwdin's projections of the states", "program": "our DFT code", "known_error": "In our tests on 61 crystals, our DFT code and VASP agreed within 0.05 eV on a centre and 1 point on a share nine times in ten, but another choice of orbitals often changes a share by 10 to 60% of itself, and typically moves a centre by 0.1 eV, or by 0.3 for an early metal's d and 0.7 for a metal's p."}, "notes": ["Our DFT code projects the states on free atoms' orbitals, made orthogonal by Löwdin's method, and our own script averages over energy, so counts and shares are approximate.", "A shell's centre is the mean energy of the middle 80% of its filled states, over all its element's atoms, and its marks are the means around their 10% and 90% points. Its count includes its share of the bonds, so a formally empty shell has one too.", "Energies are from the Fermi level, and states are counted down to −17 eV. A shell may have gaps between its marks, so its centre is a mean and needn't be a level. Weight in a distant band can pull a mark far out, and the centre too.", "Densities of states are of both spins, and are converged to about 5%, except beside narrow peaks and in dips. Those at the Fermi level are averaged over about 0.1 eV, so beside a steep edge they take in its tail.", "The rest of the states lies in shells that aren't named, such as most elements' outer s, or in no orbital, as between the atoms. Most metals' empty p shells aren't projected on, so their neighbours' counts and shares take in part of that weight.", "These states are calculated without spin–orbit coupling, which would split In 5p.", "The remaining notes are on the crystal's structure and ground state.", "r²SCAN can give a metal moments that are too large, or that the real one lacks, and can choose the wrong order."], "caution": "The crystal's structure or ground state is in some doubt; see the notes after the results.", "values": {"filled_shells": {"Ti 3d": {"electrons_per_atom": 3.1, "centre_eV": -1.0, "lower_mark_eV": -3.0, "upper_mark_eV": -0.2}, "In 5s": {"electrons_per_atom": 1.6, "centre_eV": -5.84, "lower_mark_eV": -7.8, "upper_mark_eV": -2.4}, "In 5p": {"electrons_per_atom": 3.5, "centre_eV": -2.52, "lower_mark_eV": -5.1, "upper_mark_eV": -0.7}}, "states_at_the_fermi_level_per_eV_per_atom": 0.36, "mean_states_per_eV_per_atom_in_ranges_from_the_fermi_level": {"−1.5 to 0 eV": 0.51, "−0.3 to 0 eV": 0.44, "0 to 0.3 eV": 0.38, "0 to 1.5 eV": 0.5}, "shares_at_the_fermi_level_percent": {"Ti 3d": 39, "In 5p": 26, "In 5s": 3, "the rest": 33}, "states_at_the_fermi_level_per_eV_per_atom_of_its_element": {"Ti 3d": 1.12, "In 5s": 0.036, "In 5p": 0.37}}, "structure": {"cell": {"a": 4.945, "b": 6.212, "c": 11.045}, "sites": [["Mg", "2a", 0, 0, 0], ["Mg", "4d", 0, 0.2451, 0.2525], ["Mg", "4e", 0.5, 0.2481, 0.0903], ["Ti", "2b", 0.5, 0, 0.3416], ["In", "2a", 0, 0, 0.4992], ["In", "2b", 0.5, 0, 0.8374]], "relaxed_in": "r²SCAN", "starting_structure": "a calculated one from the Open Quantum Materials Database"}, "ground_state": {"method": "r²SCAN", "program": "our DFT code", "energy_above_hull_meV_per_atom": 38, "magnetic_order": "antiferromagnetic"}, "notes_on_the_results": {"notes": ["Within 1.5 eV of the Fermi level the density of states, per eV and atom and averaged over about 0.1 eV, is highest (0.69) at −0.50 eV. Within 1.5 eV of the Fermi level it is lowest (0.35) at +0.05 eV.", "The remaining notes are on the crystal's structure and ground state.", "In its magnetic order, a distortion strains the crystal by up to 0.8% and shifts atoms by up to 0.03 Å, which is averaged out in the structure that is given."]}, "run_times": {"this_property": ["Our DFT code, r²SCAN single point with density of states (16 atoms, 175 k-points, 972-point k-mesh for the density of states, spin-polarised): 2.6 min on 16 vCPUs (AMD EPYC)."]}}